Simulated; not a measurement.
{"formula": "MgAl2O4", "space_group": "Fd-3m", "property": "an insulator's quasiparticle gap, as photoemission measures it", "method": {"name": "G₀W₀, starting from the crystal as relaxed in r²SCAN", "program": "dft", "settings": {"start": "PBE"}, "as_run": ["G₀W₀ from PBE, by the DFT code, on the structure that r²SCAN relaxed in the DFT code, with the screening's full dependence on frequency and without spin–orbit coupling or phonons."], "by_quantity": ["band gap, least direct gap: G₀W₀ from PBE"], "in_general": "One step of many-body perturbation theory corrects a starting functional's band edges for screened exchange and correlation. Excitons, phonons and spin–orbit coupling, which usually lower absorption edges, are left out. Started from r²SCAN it averaged 0.1 eV above 24 simple solids' measured gaps, and started from HSE06 0.3, scattering by 0.2. From r²SCAN, shallow filled d levels left gaps too narrow, by 1.4 eV in CuCl and 0.5 in ZnO, probably partly because our basis is incomplete. The DFT code calculates the quasiparticle levels. Our own scripts extrapolate them in plane waves and k-points, interpolate the corrections onto the crystal's denser bands, and for heavy atoms may estimate spin–orbit coupling from its effect in r²SCAN.", "caveats": ["One step of GW depends on its start. From PBE it usually leaves gaps too narrow, most with shallow filled d levels, or where it more than doubles PBE's gap."]}, "notes": ["G₀W₀ from PBE, by the DFT code, on the structure that r²SCAN relaxed in the DFT code, with the screening's full dependence on frequency and without spin–orbit coupling or phonons."], "structure": {"origin_choice": 2, "cell": {"a": 8.084}, "sites": [["Mg", "8a", 0.125, 0.125, 0.125], ["Al", "16d", 0.5, 0.5, 0.5], ["O", "32e", 0.2636, 0.2636, 0.2636]], "relaxed_in": "r²SCAN", "starting_structure": "a measured one from the Crystallography Open Database"}, "values": {"band_gap_by_G₀W₀_from_PBE_in_eV": 8.32, "least_direct_gap_by_G₀W₀_from_PBE_in_eV": 8.32, "excess_of_the_least_direct_gap_over_the_band_gap_by_G₀W₀_from_PBE_in_eV": 0}, "notes_on_the_results": {"notes": ["Band gap by G₀W₀: 8.32 eV, direct, at Γ. Other k-points, in another valley or along a flat band, lie so near an edge in energy that whether the gap is direct is too close to tell. Taken at face value, the valence band is about as high at a point near k = (0.24, 0.24, 0.05) as at Γ. In r²SCAN the valence-band top is at a point near k = (0.24, 0.24, 0.05), where G₀W₀'s band is too near its own top to tell which is higher. Here k is in the reciprocal axes of the conventional cell.", "In PBE, G₀W₀'s two edge states lie 5.42 eV apart. With bare exact exchange in place of PBE's exchange and correlation they would lie 15.7 eV apart, so screening takes back 7.4 eV. The quasiparticles' weights Z are 0.80 at the top and 0.85 at the bottom.", "Convergence: 64 k-points, with the screening and the empty bands cut off at 100 eV, give an unconverged 7.78 eV. Extrapolating the mesh, from 16 and 64 points, changes that by −0.01 eV. Extrapolating the basis, by runs with harder PAW files and cutoffs of up to 400 eV on a coarser mesh, and by a remainder that is fitted to higher cutoffs in small cells, changes it by +0.55 eV. The numerical error is about ±0.07 eV, mostly from the basis."], "on_the_method": {"caveats": ["The numerical error is about ±0.07 eV, mostly from the basis."], "uncertainty_of_the_calculation": {"band gap": "0.07 eV"}}}, "run_times": {"this_calculation": ["G₀W₀@PBE quasiparticle energies with their ground state, 5 runs (14 atoms): from 5 s (4 k-points, 340 bands, 100 eV screening cutoff) to 91 s (4 k-points, 1,313 bands, 260 eV screening cutoff) on 4 vCPUs (AMD EPYC), summing to 3.4 min.", "G₀W₀@PBE quasiparticle energies with their ground state (14 atoms, 4 k-points, 2,455 bands, 400 eV screening cutoff): 3.6 min on 16 vCPUs (AMD EPYC).", "r²SCAN single point with band energies (14 atoms, 4×4×4 k-mesh, bands at 4 k-points): 2 s on 4 vCPUs (Intel Xeon).", "Together these used 71 vCPU-minutes."]}}